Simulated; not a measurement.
{"formula": "SrCrPu2N4", "space_group": "Cmcm", "property": "magnetic ground state among collinear orders", "method": {"name": "r²SCAN", "program": "dft", "known_error": "On compounds of Ce, Yb and the actinides in our tests, it told rightly whether a magnet has a net moment or is an antiferromagnet in 29 of 41, and gave moments to 30 of 43 that have no magnetic order."}, "notes": ["The moments are spins alone, and a site's is that within a sphere whose radius is about 0.4 of its atom's shortest bond.", "A label such as N1 counts that element's sites, in the structure's order.", "The values with spin–orbit coupling rest on a further run, with no atom moved and the spins started along c. All the others leave it out. A small change in an actinide's spin doesn't show that the coupling matters little.", "The polarisation is averaged over about 0.1 eV.", "A partly filled 5f shell has several states in r²SCAN, and a calculation can end in one that is up to 0.1 eV per atom above the lowest, with another gap and another ranking of the magnetic orders. In our tests, r²SCAN's volumes for metals with moments on plutonium ran from 6% too small to 10% too large.", "The moments on plutonium are the spins alone, without the orbital moment, which opposes the spin and is usually as large or larger. The real moments on plutonium, and their order, may be quite different, and in many such metals they vanish. With five 5f electrons plutonium's real moment is about 1 μB at most, and with six it is zero, so a larger spin here doesn't mean a larger real moment.", "The fillings of the 5f orbitals in these states weren't compared, so some of the difference between them may not be a coupling of the spins.", "r²SCAN can give a metal moments that are too large, or that the real one lacks, and can choose the wrong order."], "caution": "Some of these results are doubtful; see the notes after them.", "values": {"magnetic_order": "ferromagnetic", "kind_of_order_is_decided_in_this_method": true, "net_moment_μB_per_formula_unit": 12.0, "magnetisation_T": 1.14, "site_moments_μB": {"Sr": 0.05, "Cr": 1.96, "Pu": 4.08, "N1": -0.24, "N2": -0.18, "N3": -0.18}, "spin_polarisation_at_fermi_level_percent": 99, "whole_band_gap_of_the_insulating_spin_eV": 1.96, "with_spin_orbit": {"sizes_of_spin_moments_μB": {"Cr": 1.98, "Pu": 3.88, "N": 0.18}, "net_spin_moment_μB_per_formula_unit": 11.67}, "without_it_on_the_same_k_points": {"sizes_of_spin_moments_μB": {"Cr": 1.96, "Pu": 4.08, "N": 0.2}, "net_spin_moment_μB_per_formula_unit": 12.0}, "list_of_orders": [{"order": "parallel spins", "energy_meV_per_magnetic_atom": 0}, {"order": "spins opposed in none of the Cr–Pu pairs at 3.03 Å, none of the Pu–Pu pairs at 3.26 Å, half at 3.51 Å, all of the Cr–Pu pairs at 4.16 Å, none of the Pu–Pu pairs at 4.79 Å and all of the Cr–Pu pairs at 6.92 Å", "energy_meV_per_magnetic_atom": 39}, {"order": "spins opposed in none of the Cr–Pu pairs at 3.03 Å, all of the Pu–Pu pairs at 3.26 Å, none at 3.51 Å, none of the Cr–Pu pairs at 4.16 Å, all of the Pu–Pu pairs at 4.79 Å and all of the Cr–Pu pairs at 6.92 Å", "energy_meV_per_magnetic_atom": 46}, {"order": "Cr opposed to Pu (spins opposed in all of the Cr–Pu pairs at 3.03 Å, none of the Pu–Pu pairs at 3.26 Å, none at 3.51 Å, all of the Cr–Pu pairs at 4.16 Å, none of the Pu–Pu pairs at 4.79 Å and all of the Cr–Pu pairs at 6.92 Å) (1.4 μB on Cr)", "energy_meV_per_magnetic_atom": 130}]}, "structure": {"cell": {"a": 3.506, "b": 11.891, "c": 11.733}, "sites": [["Sr", "4c", 0, 0.092, 0.25], ["Cr", "4c", 0, 0.8244, 0.25], ["Pu", "8f", 0, 0.3702, 0.0447], ["N", "4a", 0, 0, 0], ["N", "4c", 0, 0.4062, 0.25], ["N", "8f", 0, 0.2578, 0.6162]], "relaxed_in": "r²SCAN", "starting_structure": "a calculated one from the Alexandria database"}, "ground_state": {"method": "r²SCAN", "program": "dft", "energy_above_hull_meV_per_atom": 70}, "notes_on_the_results": {"notes": ["By their coarse meshes of k-points, the list's energies can be several meV off.", "The pairs that N bridges at over 140° are Cr–N–Pu at 4.16 Å (177°); and Pu–N–Pu at 4.79 Å (180°) and 4.82 Å (160°).", "This is the lowest state found from 18 collinear starts. The list's distances and energies, per Cr or Pu atom, are from rougher runs with fewer k-points, on the structure relaxed from parallel spins. With the two compared states relaxed and with the full k-points, the best other state lies 24 meV per Cr or Pu atom higher. The list leaves out further states, from +59 up.", "It is a half-metal, with its gap in the minority spin. DFT can miss strong correlation in the 5f bands of plutonium, so the real states at the Fermi level may be quite different.", "Without a U, r²SCAN may turn an insulating nitride with moments into a metal: in our tests HSE06 opened a gap of over 0.3 eV in 12 of 40 such metals.", "Spin–orbit coupling takes the ground state's density of states at the Fermi level from 0.39 to 0.48 per eV per atom."]}}